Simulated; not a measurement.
{"formula": "Ag4AlF7", "space_group": "C2/m", "property": "infrared spectrum", "method": {"name": "r²SCAN, from the harmonic vibrations at Γ and the Born charges", "program": "dft", "known_error": "In our tests of r²SCAN on 200 measured infrared and Raman lines of 41 crystals, half of the frequencies were within 1.6% and nine in ten within 7%, soft ones worst, but no intensity was compared with a measurement."}, "notes": ["By symmetry, the optical modes are 10Ag + 5Bg, seen in Raman spectra alone; and 6Au + 12Bu, seen in infrared spectra alone.", "Only a few kinds of bond are examined in naming a mode's motion, so it may also stretch others.", "The lines are at their harmonic, transverse frequencies, and a negative one is imaginary. Stability away from Γ wasn't calculated. Intensities are areas, averaged over directions and for a mole of the formula as it's written. A relative one has the largest as 100, and is null where symmetry forbids the line. Brackets give the direction of the field that is absorbed. Only the main shares of the kinetic energy are given.", "The remaining notes are on the crystal's structure and ground state.", "r²SCAN puts Cu's and Ag's filled d levels too high, so such a compound's gap is typically 1 to 2 eV too narrow, and can close."], "caution": "Some of these results are doubtful; see the notes after them.", "values": {"infrared_active_lines": 18, "strongest_line_cm-1": 311, "its_intensity_km_per_mol": 702, "total_intensity_km_per_mol": 2811, "highest_polar_longitudinal_frequency_cm-1": 684, "lines": [{"frequency_cm-1": -14, "symmetry": "Au (∥ b)", "relative_intensity": 0, "raman_active": false, "kinetic_energy": "Ag 75%, F 23%"}, {"frequency_cm-1": 23, "symmetry": "Bu (⊥ b)", "relative_intensity": 3, "raman_active": false, "kinetic_energy": "Ag 50%, F 44%"}, {"frequency_cm-1": 37, "symmetry": "Ag", "relative_intensity": null, "raman_active": true, "kinetic_energy": "Ag 79%, F 21%"}, {"frequency_cm-1": 42, "symmetry": "Bg", "relative_intensity": null, "raman_active": true, "kinetic_energy": "Ag 83%, F 17%"}, {"frequency_cm-1": 50, "symmetry": "Ag", "relative_intensity": null, "raman_active": true, "kinetic_energy": "Ag 80%, F 20%"}, {"frequency_cm-1": 69, "symmetry": "Bg", "relative_intensity": null, "raman_active": true, "kinetic_energy": "Ag 93%"}, {"frequency_cm-1": 73, "symmetry": "Bu (⊥ b)", "relative_intensity": 9, "raman_active": false, "kinetic_energy": "Ag 70%, F 26%"}, {"frequency_cm-1": 79, "symmetry": "Ag", "relative_intensity": null, "raman_active": true, "kinetic_energy": "Ag 62%, F 38%"}, {"frequency_cm-1": 83, "symmetry": "Bu (⊥ b)", "relative_intensity": 17, "raman_active": false, "kinetic_energy": "F 65%, Ag 26%"}, {"frequency_cm-1": 105, "symmetry": "Ag", "relative_intensity": null, "raman_active": true, "kinetic_energy": "Ag 68%, F 32%"}, {"frequency_cm-1": 114, "symmetry": "Bu (⊥ b)", "relative_intensity": 20, "raman_active": false, "kinetic_energy": "Ag 62%, F 37%"}, {"frequency_cm-1": 117, "symmetry": "Ag", "relative_intensity": null, "raman_active": true, "kinetic_energy": "Ag 94%"}, {"frequency_cm-1": 139, "symmetry": "Bu (⊥ b)", "relative_intensity": 7, "raman_active": false, "kinetic_energy": "F 54%, Ag 38%"}, {"frequency_cm-1": 146, "symmetry": "Ag", "relative_intensity": null, "raman_active": true, "kinetic_energy": "F 92%"}, {"frequency_cm-1": 155, "symmetry": "Au (∥ b)", "relative_intensity": 6, "raman_active": false, "kinetic_energy": "F 55%, Ag 25%, Al 20%"}, {"frequency_cm-1": 202, "symmetry": "Au (∥ b)", "relative_intensity": 2, "raman_active": false, "kinetic_energy": "F 84%"}, {"frequency_cm-1": 207, "symmetry": "Bu (⊥ b)", "relative_intensity": 0, "raman_active": false, "kinetic_energy": "F 98%"}, {"frequency_cm-1": 210, "symmetry": "Bg", "relative_intensity": null, "raman_active": true, "kinetic_energy": "F 97%"}, {"frequency_cm-1": 233, "symmetry": "Bu (⊥ b)", "relative_intensity": 2, "raman_active": false, "kinetic_energy": "F 100%"}, {"frequency_cm-1": 252, "symmetry": "Au (∥ b)", "relative_intensity": 22, "raman_active": false, "kinetic_energy": "F 81%, Ag 19%"}, {"frequency_cm-1": 257, "symmetry": "Bg", "relative_intensity": null, "raman_active": true, "kinetic_energy": "F 88%"}, {"frequency_cm-1": 279, "symmetry": "Bg", "relative_intensity": null, "raman_active": true, "kinetic_energy": "F 90%"}, {"frequency_cm-1": 285, "symmetry": "Ag", "relative_intensity": null, "raman_active": true, "kinetic_energy": "F 91%"}, {"frequency_cm-1": 306, "symmetry": "Bu (⊥ b)", "relative_intensity": 49, "raman_active": false, "kinetic_energy": "F 90%"}, {"frequency_cm-1": 311, "symmetry": "Au (∥ b)", "relative_intensity": 100, "raman_active": false, "kinetic_energy": "Al 55%, F 44%"}, {"frequency_cm-1": 329, "symmetry": "Ag", "relative_intensity": null, "raman_active": true, "kinetic_energy": "F 99%"}, {"frequency_cm-1": 363, "symmetry": "Bu (⊥ b)", "relative_intensity": 8, "raman_active": false, "kinetic_energy": "F 79%, Al 20%"}, {"frequency_cm-1": 384, "symmetry": "Bu (⊥ b)", "relative_intensity": 7, "raman_active": false, "kinetic_energy": "F 80%, Al 20%"}, {"frequency_cm-1": 406, "symmetry": "Ag", "relative_intensity": null, "raman_active": true, "kinetic_energy": "F 100%", "motion": "stretches Al–F"}, {"frequency_cm-1": 510, "symmetry": "Au (∥ b)", "relative_intensity": 16, "raman_active": false, "kinetic_energy": "F 91%", "motion": "stretches Al–F"}, {"frequency_cm-1": 535, "symmetry": "Ag", "relative_intensity": null, "raman_active": true, "kinetic_energy": "F 100%", "motion": "stretches Al–F"}, {"frequency_cm-1": 609, "symmetry": "Bu (⊥ b)", "relative_intensity": 68, "raman_active": false, "kinetic_energy": "Al 60%, F 40%", "motion": "stretches Al–F"}, {"frequency_cm-1": 647, "symmetry": "Bu (⊥ b)", "relative_intensity": 64, "raman_active": false, "kinetic_energy": "Al 58%, F 42%", "motion": "stretches Al–F"}]}, "structure": {"cell": {"a": 16.901, "b": 3.755, "c": 5.454, "beta": 104.97}, "sites": [["Ag", "4i", 0.3061, 0, 0.817], ["Ag", "4i", 0.4108, 0, 0.4538], ["Al", "2a", 0, 0, 0], ["F", "2b", 0, 0.5, 0], ["F", "4i", 0.0581, 0, 0.7716], ["F", "4i", 0.0933, 0, 0.2485], ["F", "4i", 0.274, 0, 0.2447]], "relaxed_in": "r²SCAN", "starting_structure": "a calculated one from the Alexandria database"}, "ground_state": {"method": "r²SCAN", "program": "dft", "energy_above_hull_meV_per_atom": 47, "magnetic_order": "none"}, "notes_on_the_results": {"notes": ["The Born charges, as means over directions and each element's atoms, are 1.35 for Ag, 3.03 for Al and −1.21 for F. A line's dipole needn't follow from the mean Born charges, since their principal values run from −1.73 to −0.87 for F.", "The lowest vibration at Γ, at 14i cm⁻¹, is too near zero to tell whether the crystal would distort."]}, "run_times": {"this_property": ["r²SCAN DFPT Γ-point phonons, permittivity and Born charges with their ground state (12 atoms, 128 k-points, further k-points of its own for the field's response): 3.9 min on 4 vCPUs (Intel Xeon 6975P-C)."]}}